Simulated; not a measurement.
{"formula": "CsTlF3", "space_group": "Fm-3m", "property": "spin–orbit splittings at the band edges", "method": {"name": "r²SCAN with spin–orbit coupling", "program": "dft", "known_error": "In our tests on 11 semiconductors with no atom heavier than tellurium, r²SCAN's split-off energies were typically 5% under the measured ones (in Carrier and Wei, arXiv:cond-mat/0403409), while its gaps are usually too narrow, and its spin splittings have had only one test against measurement (Sakano et al., arXiv:1205.3005)."}, "notes": ["The bands, and so the gap, were made self-consistent with spin–orbit coupling, with no atom moved.", "The crystal has an inversion, which with time reversal keeps every level twofold, so no band's spins are split.", "The remaining notes are on the crystal's structure and ground state.", "The gap of a halide in r²SCAN is typically 25 to 35% too narrow, by our tests."], "structure": {"cell": {"a": 9.574}, "sites": [["Cs", "8c", 0.25, 0.25, 0.25], ["Tl", "4a", 0, 0, 0], ["Tl", "4b", 0.5, 0.5, 0.5], ["F", "24e", 0.2269, 0, 0]], "relaxed_in": "r²SCAN", "starting_structure": "a calculated one from the Materials Project"}, "values": {"r²SCAN_gap_without_the_coupling_eV": 2.59, "r²SCAN_gap_with_the_coupling_eV": 2.55, "valence_top_at": "X", "conduction_bottom_at": "L", "valence_spin_splitting_meV": 0, "valence_spin_splitting_coefficient_α_eV_Å": 0, "conduction_spin_splitting_meV": 0, "conduction_spin_splitting_coefficient_α_eV_Å": 0}, "ground_state": {"method": "r²SCAN", "program": "dft", "energy_above_hull_meV_per_atom": 0, "magnetic_order": "none"}, "notes_on_the_results": {"notes": ["Without the coupling, neither edge is a threefold level that lies clear of the other bands, so no split-off energy is given."]}, "run_times": {"this_property": ["r²SCAN+SOC single point with band energies (10 atoms, 4×4×4 k-mesh, with a search for the band edges over many further k-points): 6 s on 16 vCPUs (AMD EPYC)."]}}